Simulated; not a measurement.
{"material": "amorphous Fe₇₆P₁₅B₉", "nominal_atomic_percent": {"B": 9.0, "Fe": 76.0, "P": 15.0}, "how_its_cells_were_made": "The learned potential PET-OMat-S 1.0 cooled 4 melts of about 100 atoms (starting temperature 2400 to 2600 K) at 66 to 70 K/ps, with its pressure corrected to DFT's, to 45% of their starting temperature, and then to 300 K in a few ps. VASP, in r²SCAN at one k-point, with collinear spin from a ferromagnetic start, then relaxed each glass's atoms and volume at 0 K. So fast a quench leaves more disorder than a real glass has, and the composition may really crystallise or unmix.", "cell": "Number 1 of 4. One cell's values scatter about the glass's.", "atoms_in_the_cell": {"B": 9, "Fe": 76, "P": 15}, "structure": {"method": "A learned potential's quench, relaxed in r²SCAN by VASP.", "cubic_cell_side_angstrom": 10.38, "positions_angstrom": {"B": [[7.13, 10.14, 8.04], [0.46, 4.71, 4.01], [1.22, 9.44, 1.89], [4.09, 6.67, 6.77], [3.24, 4.12, 8.62], [8.32, 2.15, 9.38], [0.07, 3.25, 1.08], [10.22, 6.95, 7.5], [5.9, 5.87, 1.59]], "Fe": [[6.85, 4.09, 6.34], [6.63, 0.97, 9.96], [6.73, 3.49, 9.22], [1.76, 0.43, 3.49], [9.25, 3.14, 7.64], [7.46, 3.19, 3.59], [5.32, 9.74, 1.16], [1.47, 6.21, 3.05], [2.78, 1.19, 6.26], [3.0, 8.63, 9.38], [1.03, 1.36, 1.29], [6.43, 7.88, 2.11], [0.84, 3.94, 6.06], [4.8, 4.11, 2.52], [8.76, 10.28, 9.4], [5.42, 7.74, 4.59], [4.3, 3.1, 6.68], [9.09, 4.2, 5.01], [4.21, 6.41, 2.9], [4.37, 2.44, 9.01], [9.94, 7.97, 1.32], [5.09, 0.53, 7.48], [8.14, 8.18, 7.87], [0.46, 5.5, 0.69], [8.21, 6.25, 1.44], [6.55, 6.29, 9.95], [0.59, 4.99, 8.35], [8.83, 5.86, 6.61], [3.78, 2.16, 4.02], [9.63, 8.23, 5.83], [1.82, 2.8, 7.86], [10.36, 2.19, 9.66], [2.72, 5.97, 9.49], [2.82, 4.56, 4.47], [9.7, 10.26, 2.17], [8.08, 0.86, 3.84], [3.15, 8.62, 3.06], [4.2, 8.66, 6.98], [6.02, 9.85, 3.63], [4.05, 9.92, 5.02], [7.01, 4.16, 1.36], [8.51, 2.08, 1.2], [5.04, 4.99, 8.07], [8.92, 4.23, 10.12], [1.98, 7.37, 7.42], [6.01, 8.86, 9.19], [2.04, 7.62, 1.14], [2.37, 1.05, 9.42], [2.96, 10.02, 1.0], [6.2, 6.9, 7.09], [1.64, 3.65, 2.43], [5.97, 1.7, 2.46], [6.86, 5.64, 3.57], [0.63, 8.33, 3.55], [0.04, 1.64, 5.64], [9.2, 6.51, 9.32], [4.59, 4.72, 0.1], [9.37, 4.43, 2.41], [0.39, 0.8, 7.84], [0.11, 8.87, 8.08], [5.91, 1.41, 5.33], [1.61, 9.25, 5.59], [7.13, 1.75, 7.62], [3.44, 2.11, 1.32], [8.26, 8.68, 3.64], [2.93, 7.18, 5.01], [10.08, 2.3, 3.24], [4.91, 5.51, 5.36], [6.54, 9.35, 6.17], [4.48, 7.39, 0.72], [0.7, 9.79, 10.21], [8.75, 0.05, 6.64], [2.77, 5.13, 6.87], [1.98, 3.52, 10.27], [0.72, 6.26, 5.58], [9.36, 6.45, 3.78]], "P": [[5.51, 2.72, 0.57], [0.89, 7.32, 9.57], [4.61, 7.1, 8.78], [5.41, 3.52, 4.58], [2.21, 9.8, 7.68], [7.56, 5.25, 8.23], [7.96, 8.09, 10.3], [7.58, 7.2, 5.32], [1.71, 2.54, 4.49], [7.42, 10.36, 1.75], [4.46, 0.17, 9.68], [2.79, 5.33, 1.37], [4.07, 0.37, 2.84], [10.01, 10.12, 4.51], [8.18, 2.22, 5.68]]}}, "density": {"method": "The volume that VASP's r²SCAN gave after the learned potential's quench.", "known_error": "Against 31 measured amorphous metals it was 3% high on average, and its root-mean-square error in a change was 9%.", "g_per_cm3": 7.14}}